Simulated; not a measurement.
{"formula": "RbMnPdCl6", "space_group": "Cm", "property": "band gap", "method": {"name": "HSE06, without phonons or spin–orbit coupling", "program": "dft", "known_error": "In our tests on 44 magnetic insulators of 3d metals, HSE06 missed the measured gap, mostly an edge of absorption, by 0.7 eV on average, and was usually too wide."}, "notes": ["Whether the gap is direct is judged in the zone of the magnetic cell, which is twice as large as the crystal's primitive cell and folds its bands.", "HSE06 can hold up moments and open a false gap in a compound that is really a metal, as many with one d electron or a mixed valence are.", "The remaining notes are on the crystal's structure and ground state.", "r²SCAN+U+rVV10 can choose the wrong magnetic order, or give one to a crystal that really has none."], "caution": "The crystal's structure or ground state is in some doubt; see the notes after the results.", "structure": {"cell": {"a": 11.09, "b": 5.126, "c": 7.84, "beta": 96.37}, "sites": [["Rb", "2a", 0, 0, 0], ["Mn", "2a", 0.3475, 0, 0.5904], ["Pd", "2a", 0.6359, 0, 0.4196], ["Cl", "2a", 0.1389, 0, 0.4213], ["Cl", "2a", 0.3009, 0, 0.8744], ["Cl", "2a", 0.4368, 0, 0.2969], ["Cl", "2a", 0.5689, 0, 0.6935], ["Cl", "2a", 0.6955, 0, 0.1475], ["Cl", "2a", 0.8388, 0, 0.5464]], "relaxed_in": "r²SCAN+U+rVV10 (U = 1.7 eV on Mn)", "starting_structure": "a calculated one from the Alexandria database"}, "values": {"band_gap_eV": 1.37, "gap_type": "direct", "least_direct_gap_eV": 1.37, "sizes_of_the_largest_moments_within_atomic_spheres_μB": {"Mn": 4.35, "Pd": 0.45}}, "ground_state": {"method": "r²SCAN+U+rVV10", "program": "dft", "energy_above_hull_meV_per_atom": 35, "band_gap_eV": 0.28, "magnetic_order": "antiferromagnetic"}, "notes_on_the_results": {"notes": ["The remaining notes are on the crystal's structure and ground state.", "The crystal's relaxation moved far from the starting structure.", "The crystal's relaxation began in space group P1 with 9 atoms in the primitive cell, and ended within 0.03 Å of the higher symmetry of space group Cm."]}, "run_times": {"this_property": ["HSE06 single point with band energies, 2 runs (18 atoms, 24 k-points, spin-polarised): 1.8 min (bands at 7 k-points) and 1.9 min (bands at 5 k-points) on 32 vCPUs (Intel Xeon)."]}}